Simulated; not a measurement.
{"formula": "AgVO3", "space_group": "R-3", "property": "orbital make-up of the electronic states", "method": {"name": "r²SCAN, with Löwdin's projections of the states", "program": "our DFT code", "known_error": "In our tests on 61 crystals, our DFT code and VASP agreed within 0.05 eV on a centre and 1 point on a share nine times in ten, but another choice of orbitals often changes a share by 10 to 60% of itself, and typically moves a centre by 0.1 eV, or by 0.3 for an early metal's d and 0.7 for a metal's p."}, "notes": ["Our DFT code projects the states on free atoms' orbitals, made orthogonal by Löwdin's method, and our own script averages over energy, so counts and shares are approximate.", "A shell's centre is the mean energy of the middle 80% of its filled states, over all its element's atoms, and its marks are the means around their 10% and 90% points. Its count includes its share of the bonds, so a formally empty shell has one too.", "What a shell has below the lowest energy that is counted, as in the 2s bands of N, O and F, is left out, so its count can be short.", "Energies are from the valence-band top, and states are counted down to −12 eV. A shell may have gaps between its marks, so its centre is a mean and needn't be a level. Weight in a distant band can pull a mark far out, and the centre too.", "The shares of the highest filled and the lowest empty state are means over any states that are degenerate with them. Those within 0.3 eV can differ, since a flatter band nearby can outweigh that state.", "The rest of the states lies in shells that aren't named, such as most elements' outer s, or in no orbital, as between the atoms. Most metals' empty p shells aren't projected on, so their neighbours' counts and shares take in part of that weight.", "The remaining notes are on the crystal's structure and ground state.", "r²SCAN puts Cu's and Ag's filled d levels too high, so such a compound's gap is typically 0.8 to 1.5 eV too narrow, and can close."], "values": {"filled_shells": {"Ag 4d": {"electrons_per_atom": 9.8, "centre_eV": -1.82, "lower_mark_eV": -4.0, "upper_mark_eV": -0.5}, "V 3d": {"electrons_per_atom": 2.9, "centre_eV": -4.14, "lower_mark_eV": -5.7, "upper_mark_eV": -1.0}, "O 2p": {"electrons_per_atom": 4.8, "centre_eV": -3.56, "lower_mark_eV": -5.6, "upper_mark_eV": -1.1}}, "shares_within_0.3_eV_of_the_valence_band_top_percent": {"Ag 4d": 50, "O 2p": 42, "V 3d": 5, "the rest": 3}, "shares_within_0.3_eV_of_the_conduction_band_bottom_percent": {"V 3d": 74, "O 2p": 15, "Ag 4d": 1, "the rest": 10}, "shares_of_the_highest_filled_state_percent": {"Ag 4d": 49, "O 2p": 44, "V 3d": 4, "the rest": 3}, "shares_of_the_lowest_empty_state_percent": {"V 3d": 70, "O 2p": 12, "Ag 4d": 2, "the rest": 16}}, "structure": {"cell": {"a": 5.025, "c": 16.282}, "sites": [["Ag", "6c", 0, 0, 0.1456], ["V", "6c", 0, 0, 0.3526], ["O", "18f", 0.003, 0.3889, 0.9342]], "relaxed_in": "r²SCAN", "starting_structure": "a calculated one from the Open Quantum Materials Database"}, "ground_state": {"method": "r²SCAN", "program": "our DFT code", "energy_above_hull_meV_per_atom": 24, "magnetic_order": "none"}, "notes_on_the_results": {"notes": ["The remaining notes are on the crystal's structure and ground state.", "The crystal lies 24 meV per atom above another structure of this formula, one from the Materials Project in space group Cm."]}, "run_times": {"this_property": ["Our DFT code, r²SCAN single point with density of states (10 atoms, 6×6×6 k-mesh, 13×13×13 k-mesh for the density of states): 22 s on 16 vCPUs (Intel Xeon)."]}}